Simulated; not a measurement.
{"formula": "Ba2UVO6", "space_group": "R-3m", "property": "band gap", "method": {"name": "HSE06, without phonons or spin–orbit coupling", "program": "dft", "known_error": "We have no test on such magnets, and in our tests on four magnetic dioxides of actinides HSE06 missed the measured gap by 0.3 eV on average."}, "notes": ["The least direct gap is taken within one spin.", "HSE06 can hold up moments and open a false gap in a compound that is really a metal, as many with one d electron or a mixed valence are.", "Spin–orbit coupling, which is left out, splits a partly filled f shell, and may change this gap markedly.", "Coordinates of k are in the reciprocal axes of the conventional cell.", "The remaining notes are on the crystal's structure and ground state.", "The ground state's moments on uranium are the spins alone, without the orbital moments that spin–orbit coupling brings. The real moments on uranium, and their order, may be quite different, or they may vanish.", "r²SCAN+U can choose the wrong magnetic order, or give one to a crystal that really has none.", "With a U, an order of the d orbitals can distort a crystal far more than it really does."], "caution": "The crystal's structure or ground state is in some doubt; see the notes after the results.", "structure": {"cell": {"a": 5.905, "c": 14.566}, "sites": [["Ba", "6c", 0, 0, 0.249], ["U", "3a", 0, 0, 0], ["V", "3b", 0, 0, 0.5], ["O", "18h", 0.162, 0.838, 0.5811]], "relaxed_in": "r²SCAN+U (U = 1 eV on uranium and 1 eV on V)", "starting_structure": "a calculated one from the Alexandria database"}, "values": {"band_gap_eV": 2.29, "gap_type": "indirect", "valence_top_at": "zone-boundary point k = (0, 0.5, 1)", "conduction_bottom_at": "Γ", "least_direct_gap_eV": 2.81, "least_direct_gap_at": "zone-boundary point k = (0.5, 0, 0.5)", "band_gap_with_spin_orbit_eV": null, "sizes_of_the_largest_moments_within_atomic_spheres_μB": {"V": 1.53, "U": 0.9}}, "ground_state": {"method": "r²SCAN+U", "program": "dft", "energy_above_hull_meV_per_atom": 0, "band_gap_eV": 0.92, "band_gap_with_spin_orbit_eV": 0.92, "magnetic_order": "ferromagnetic", "kind_of_order_is_decided_in_this_method": false}, "notes_on_the_results": {"notes": ["Both edges belong to the majority spin.", "HSE06 with spin–orbit coupling isn't set up here for magnets. The change that the coupling makes in r²SCAN+U would leave a gap of 2.29 eV, but what it does to this partly filled shell there needn't hold in HSE06.", "The remaining notes are on the crystal's structure and ground state.", "The crystal's structure is within 0.1 Å of space group Fm-3m.", "The crystal's relaxation began in space group Fm-3m with 10 atoms in the primitive cell, and didn't keep that symmetry.", "The lowest calculated mixture of competing phases rests on the fitted energy of V, with which that metal's compounds are usually off by 0.1 eV for each of its atoms, and seldom by over 0.3. Alloys and other metal-rich compounds of V are left out in r²SCAN+U, and one of them might lower the mixture.", "The magnetic order is undecided, since the lowest states are too close to rank with confidence.", "The gap depends on the order: in r²SCAN+U and on the same k-points, another state, with opposed spins and no net moment, has a gap that is 0.38 eV wider."]}, "run_times": {"this_property": ["HSE06 single point with band energies, 2 runs (10 atoms, 4×4×4 k-mesh, bands at 1 k-point, spin-polarised): 60 to 92 s each on 16 vCPUs (AMD EPYC).", "PBEsol+U single point, 2 runs (10 atoms, 16 k-points, spin-polarised): 4 to 5 s each on 4 vCPUs (AMD EPYC).", "PBEsol+U search for the lowest filling of the orbitals (10 atoms, 16 k-points, spin-polarised, light settings): 38 s on 4 vCPUs (AMD EPYC).", "Together these used 44 vCPU-minutes."]}}